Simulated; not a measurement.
{"formula": "Ba2PbWO6", "space_group": "C2/m", "property": "refractive index and optical absorption", "method": {"name": "r²SCAN by independent particles, moved to HSE06's gap, without excitons, local fields, phonons or spin–orbit coupling", "program": "dft", "known_error": "In our tests on 54 crystals with direct gaps over 1.2 eV, it missed the refractive index measured below the gap by 3% on average, while Abbe numbers were about a quarter too high, and absorption near the edge was often only half the measured."}, "notes": ["If p, d or f levels of Pb and W form a band edge, spin–orbit coupling mixes them, which can shrink the spread between polarisations.", "The onsets share the error of HSE06's gap. In our tests on 25 oxides of early transition metals to which it gave 2 to 4 eV, HSE06 missed the measured gap, mostly an edge of absorption, by 0.4 eV on average, and was usually too wide.", "Coordinates of k are in the reciprocal axes of the conventional cell.", "The remaining notes are on the crystal's structure and ground state.", "The gap in r²SCAN is typically 20 to 30% too narrow, by our tests.", "With spin–orbit coupling a gap in r²SCAN is usually too narrow, so it needn't be nearer the real one than the gap without."], "caution": "Some of these results are doubtful; see the notes after them.", "structure": {"cell": {"a": 10.465, "b": 6.044, "c": 6.206, "beta": 124.64}, "sites": [["Ba", "4i", 0.2469, 0, 0.7383], ["Pb", "2a", 0, 0, 0], ["W", "2d", 0, 0.5, 0.5], ["O", "4i", 0.286, 0, 0.2031], ["O", "8j", 0.048, 0.2753, 0.3355]], "relaxed_in": "r²SCAN", "starting_structure": "a calculated one, made by putting other elements into a structure from the Materials Project or the Crystallography Open Database and relaxing it with the learned potential PET-OMat"}, "values": {"refractive_index_at_long_wavelengths": 2.26, "electronic_permittivity": 5.09, "refractive_index_at_589_nm": 2.36, "refractive_index_at_589_nm_by_polarisation": {"along b": 2.36, "at 25° from a": 2.36, "at 59° from c": 2.38}, "birefringence_at_long_wavelengths": 0.023, "birefringence_at_589_nm": 0.022, "abbe_number": 14, "onset_of_direct_absorption_at_1_per_μm_eV": 3.05, "onset_above_band_gap_eV": 0.11, "onset_of_direct_absorption_at_10_per_μm_eV": 3.55, "direct_absorption_at_589_nm_per_μm": 0, "efficiency_of_an_ideal_solar_cell_0.5_μm_thick_by_direct_absorption_percent": 3.9}, "ground_state": {"method": "r²SCAN", "program": "dft", "energy_above_hull_meV_per_atom": 62, "magnetic_order": "none"}, "notes_on_the_results": {"notes": ["Every transition is moved up by 0.70 eV, which makes the least direct gap 2.99 eV, as in HSE06. The band gap in HSE06 is 2.94 eV, and without phonons nothing is absorbed between the two.", "The transition across r²SCAN's least direct gap, at the zone-boundary point k = (0, 0, 0.5), is allowed: its Kane energy 2|p|²/m is 1.28 eV, as a mean over polarisations.", "Some polarisation reaches 1 per μm at 3.01 eV, and at 3.15 eV all of them do, a spread of 0.14 eV. The first polarisation lies at 8° from a and the last nearly perpendicular to the ab plane, 89° apart.", "Up to 10 eV, the mean ε₂, smoothed by 0.1 eV, has peaks of 2.6 at 3.9 eV, 9.2 at 5.5 eV and 4.7 at 9.3 eV.", "Sunlight (AM1.5G) offers 2.2 mA/cm² above the band gap of 2.94 eV, of which a film 500 nm thick on a mirror, with no reflection at its front, absorbs 1.6 by direct transitions. With only the radiative loss of a perfect absorber with that gap, a film's efficiency would be 3.9%.", "Spin–orbit coupling, which is left out, narrows the least direct gap by 0.28 eV, and may move the onsets by as much. The Abbe number would be lower, with the edge so near to blue light. A solar cell's efficiency could be far from this one."]}, "run_times": {"this_property": ["HSE06 single point with band energies (10 atoms, 60 k-points, bands at 5 k-points): 7 s on 16 vCPUs (AMD EPYC).", "r²SCAN single point with independent-particle optics (10 atoms, 5×5×5 k-mesh, 91 bands, k·p interpolation between the k-points): 50 s on 4 vCPUs (Intel Xeon).", "r²SCAN single point with independent-particle optics (10 atoms, 5×5×5 k-mesh, 1 k-point for the optics, 31 empty bands): 28 s on 4 vCPUs (Intel Xeon).", "Together these used 7.1 vCPU-minutes."]}}